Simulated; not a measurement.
{"formula": "La6CoNiSn2", "space_group": "I4/mmm", "property": "orbital make-up of the electronic states", "method": {"name": "r²SCAN, with Löwdin's projections of the states", "program": "our DFT code", "known_error": "In our tests on 61 crystals, our DFT code and VASP agreed within 0.05 eV on a centre and 1 point on a share nine times in ten, but another choice of orbitals often changes a share by 10 to 60% of itself, and typically moves a centre by 0.1 eV, or by 0.3 for an early metal's d and 0.7 for a metal's p."}, "notes": ["Our DFT code projects the states on free atoms' orbitals, made orthogonal by Löwdin's method, and our own script averages over energy, so counts and shares are approximate.", "A shell's centre is the mean energy of the middle 80% of its filled states, over all its element's atoms, and its marks are the means around their 10% and 90% points. Its count includes its share of the bonds, so a formally empty shell has one too.", "Energies are from the Fermi level, and states are counted down to −12 eV, or −17 for La 5d, Sn 5s and Sn 5p. A shell may have gaps between its marks, so its centre is a mean and needn't be a level. Weight in a distant band can pull a mark far out, and the centre too.", "Densities of states are of both spins, and are converged to about 5%, except beside narrow peaks and in dips. Those at the Fermi level are averaged over about 0.1 eV, so beside a steep edge they take in its tail.", "The rest of the states lies in shells that aren't named, such as most elements' outer s, or in no orbital, as between the atoms. Most metals' empty p shells aren't projected on, so their neighbours' counts and shares take in part of that weight.", "The d shell of La is wide enough to take in part of the neighbours' states, so its weight in the filled states and at the Fermi level can be too high.", "The f shell of La is empty in the free atom, so its count is mixed in from other states, and its weight in the filled states and at the Fermi level depends much on the projection.", "These states are calculated without spin–orbit coupling, which would split Sn 5p.", "The remaining notes are on the crystal's structure and ground state.", "r²SCAN puts the magnetic metals Cr, Fe and Co too low in energy beside many of their compounds, so one that has been made can seem unstable, most of all where that element is among its competing phases."], "structure": {"cell": {"a": 7.501, "c": 10.824}, "sites": [["La", "4e", 0, 0, 0.2672], ["La", "8h", 0.2373, 0.2373, 0], ["Co", "2a", 0, 0, 0], ["Ni", "2b", 0, 0, 0.5], ["Sn", "4d", 0, 0.5, 0.25]], "relaxed_in": "r²SCAN", "starting_structure": "a calculated one from the Alexandria database"}, "values": {"filled_shells": {"La 5d": {"electrons_per_atom": 2.2, "centre_eV": -1.94, "lower_mark_eV": -4.0, "upper_mark_eV": -0.4}, "La 4f": {"electrons_per_atom": 0.2, "centre_eV": -1.64, "lower_mark_eV": -3.1, "upper_mark_eV": -0.3}, "Co 3d": {"electrons_per_atom": 7.9, "centre_eV": -2.51, "lower_mark_eV": -3.2, "upper_mark_eV": -1.6}, "Ni 3d": {"electrons_per_atom": 8.7, "centre_eV": -3.13, "lower_mark_eV": -3.4, "upper_mark_eV": -2.2}, "Sn 5s": {"electrons_per_atom": 1.5, "centre_eV": -6.82, "lower_mark_eV": -7.0, "upper_mark_eV": -6.6}, "Sn 5p": {"electrons_per_atom": 3.1, "centre_eV": -1.53, "lower_mark_eV": -2.4, "upper_mark_eV": -0.9}}, "states_at_the_fermi_level_per_eV_per_atom": 0.49, "mean_states_per_eV_per_atom_in_ranges_from_the_fermi_level": {"−1.5 to 0 eV": 0.73, "−0.3 to 0 eV": 0.45, "0 to 0.3 eV": 0.65, "0 to 1.5 eV": 1.1}, "shares_at_the_fermi_level_percent": {"La 5d": 63, "La 4f": 9, "Sn 5p": 5, "Co 3d": 5, "Ni 3d": 2, "the rest": 15}, "states_at_the_fermi_level_per_eV_per_atom_of_its_element": {"La 5d": 0.52, "La 4f": 0.076, "Co 3d": 0.22, "Ni 3d": 0.099, "Sn 5s": 0.004, "Sn 5p": 0.13}}, "ground_state": {"method": "r²SCAN", "program": "our DFT code", "energy_above_hull_meV_per_atom": 53, "magnetic_order": "none"}, "notes_on_the_results": {"notes": ["Within 1.5 eV of the Fermi level the density of states, per eV and atom and averaged over about 0.1 eV, is highest (1.90) at +0.85 eV. Within 1.5 eV of the Fermi level it is lowest (0.44) at −0.10 eV."]}, "run_times": {"this_property": ["Our DFT code, r²SCAN single point with density of states (10 atoms, 7×7×7 k-mesh, 12×12×12 k-mesh for the density of states): 41 s on 16 vCPUs (AMD EPYC)."]}}